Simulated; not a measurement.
{"formula": "YSc2Cu3", "space_group": "P4/mmm", "property": "orbital make-up of the electronic states", "method": {"name": "r²SCAN, with Löwdin's projections of the states", "program": "our DFT code", "known_error": "In our tests on 61 crystals, our DFT code and VASP agreed within 0.05 eV on a centre and 1 point on a share nine times in ten, but another choice of orbitals often changes a share by 10 to 60% of itself, and typically moves a centre by 0.1 eV, or by 0.3 for an early metal's d and 0.7 for a metal's p."}, "notes": ["Our DFT code projects the states on free atoms' orbitals, made orthogonal by Löwdin's method, and our own script averages over energy, so counts and shares are approximate.", "A shell's centre is the mean energy of the middle 80% of its filled states, over all its element's atoms, and its marks are the means around their 10% and 90% points. Its count includes its share of the bonds, so a formally empty shell has one too.", "Energies are from the Fermi level, and states are counted down to −12 eV, or −17 for Y 4d and Sc 3d. A shell may have gaps between its marks, so its centre is a mean and needn't be a level. Weight in a distant band can pull a mark far out, and the centre too.", "Densities of states are of both spins, and are converged to about 5%, except beside narrow peaks and in dips. Those at the Fermi level are averaged over about 0.1 eV, so beside a steep edge they take in its tail.", "The rest of the states lies in shells that aren't named, such as most elements' outer s, or in no orbital, as between the atoms. Most metals' empty p shells aren't projected on, so their neighbours' counts and shares take in part of that weight.", "The d shells of Y and Sc are wide enough to take in part of the neighbours' states, so their weight in the filled states and at the Fermi level can be too high."], "structure": {"cell": {"a": 3.319, "c": 9.88}, "sites": [["Y", "1a", 0, 0, 0], ["Sc", "2g", 0, 0, 0.3403], ["Cu", "1d", 0.5, 0.5, 0.5], ["Cu", "2h", 0.5, 0.5, 0.1916]], "relaxed_in": "r²SCAN", "starting_structure": "a calculated one from the Alexandria database"}, "values": {"filled_shells": {"Y 4d": {"electrons_per_atom": 2.3, "centre_eV": -2.02, "lower_mark_eV": -4.2, "upper_mark_eV": -0.3}, "Sc 3d": {"electrons_per_atom": 1.9, "centre_eV": -1.9, "lower_mark_eV": -4.1, "upper_mark_eV": -0.3}, "Cu 3d": {"electrons_per_atom": 9.7, "centre_eV": -3.32, "lower_mark_eV": -3.8, "upper_mark_eV": -2.8}}, "states_at_the_fermi_level_per_eV_per_atom": 0.6, "mean_states_per_eV_per_atom_in_ranges_from_the_fermi_level": {"−1.5 to 0 eV": 0.59, "−0.3 to 0 eV": 0.59, "0 to 0.3 eV": 0.67, "0 to 1.5 eV": 0.83}, "shares_at_the_fermi_level_percent": {"Sc 3d": 43, "Y 4d": 20, "Cu 3d": 8, "the rest": 29}, "states_at_the_fermi_level_per_eV_per_atom_of_its_element": {"Y 4d": 0.73, "Sc 3d": 0.77, "Cu 3d": 0.099}}, "ground_state": {"method": "r²SCAN", "program": "our DFT code", "energy_above_hull_meV_per_atom": 16, "magnetic_order": "none"}, "notes_on_the_results": {"notes": ["Within 1.5 eV of the Fermi level the density of states, per eV and atom and averaged over about 0.1 eV, is highest (1.67) at +0.65 eV. It stays above half of that from +0.38 to +0.88 eV. Within 1.5 eV of the Fermi level it is lowest (0.14) at +1.10 eV."]}, "run_times": {"this_property": ["Our DFT code, r²SCAN single point with density of states (6 atoms, 484 k-points, 2,800-point k-mesh for the density of states): 33 s on 4 vCPUs (AMD EPYC)."]}}